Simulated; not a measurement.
{"formula": "RuIr4Ga5", "space_group": "P4/mmm", "property": "plasma frequency and Fermi velocity", "method": {"name": "r²SCAN", "program": "The DFT code and BoltzTraP2 26.3.1", "known_error": "In our tests on 28 metals, its plasma frequencies missed the measured ones by 13% in the median and were mostly too high, most of all in the magnets Fe and FeSn, at 1.7 and 2.6 times the measured."}, "notes": ["BoltzTraP2 interpolated the bands from 6446 irreducible k-points. The sums over the Fermi surface are at 300 K, without spin–orbit coupling. The plasma frequency is Drude's, unscreened. All electrons are taken to have one mean free path λ, which isn't calculated. Correlations that make electrons heavier are left out."], "structure": {"cell": {"a": 3.019, "c": 15.07}, "sites": [["Ru", "1a", 0, 0, 0], ["Ir", "2g", 0, 0, 0.2], ["Ir", "2g", 0, 0, 0.4], ["Ga", "1d", 0.5, 0.5, 0.5], ["Ga", "2h", 0.5, 0.5, 0.0945], ["Ga", "2h", 0.5, 0.5, 0.2975]], "relaxed_in": "r²SCAN", "starting_structure": "a calculated one from the Alexandria database"}, "values": {"plasma_frequency_eV": 4.83, "rms_fermi_velocity_1e5_m_per_s": 8.51, "resistivity_times_mean_free_path_1e-16_ohm_m2": 19.5, "lowest_plasma_frequency_eV": 4.45, "highest_plasma_frequency_eV": 5.0, "resistivity_times_mean_free_path_along_best_axis_1e-16_ohm_m2": 17.9, "resistivity_times_mean_free_path_along_worst_axis_1e-16_ohm_m2": 23.6}, "ground_state": {"method": "r²SCAN", "program": "dft", "energy_above_hull_meV_per_atom": 19, "magnetic_order": "none"}, "notes_on_the_results": {"notes": ["The plasma frequency is 5.00 eV in the ab plane and 4.45 along c, with a root mean square of 4.83. On their own k-mesh, these sums have 0.17 states per eV and atom at the Fermi level.", "The resistivity times λ is 17.9 × 10⁻¹⁶ Ω m² in the ab plane and 23.6 along c, with a harmonic mean of 19.5."]}, "run_times": {"this_property": ["r²SCAN single point with band energies (10 atoms, 324 k-points, bands at 70 k-points): 20 s on 4 vCPUs (AMD EPYC).", "r²SCAN single point with band energies, 15 runs (10 atoms, 324 k-points): from 8 s (bands at 156 k-points) to 29 s (bands at 1,240 k-points) on 16 vCPUs (AMD EPYC), summing to 4.7 min.", "BoltzTraP2, band interpolation and Boltzmann transport, 5 runs (10 atoms, 10 bands): from 14 s (70 irreducible k-points) to 49 s (2,480 irreducible k-points) on 4 vCPUs (AMD EPYC), summing to 2.0 min.", "BoltzTraP2, band interpolation and Boltzmann transport (10 atoms, 10 bands, 6,446 irreducible k-points): 3.7 min on 32 vCPUs (AMD EPYC).", "Together these used 3.4 vCPU-hours."]}}